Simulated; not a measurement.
{"formula": "BaMn2V2O8", "space_group": "I4_1/acd", "property": "magnetocrystalline anisotropy and orbital moments", "method": {"name": "r²SCAN with spin–orbit coupling, in the projected form, by second variation, without the spins' canting", "program": "dft", "known_error": "On insulators with first-row d³ or high-spin d⁵ ions in our tests, it missed the measured anisotropy by up to 0.35 meV per magnetic atom. On eight of those in the DFT code, second variation missed by up to 0.13 meV, which was half of that crystal's measured value, and gave the wrong sign for one with a tiny anisotropy. r²SCAN has no unique form for spins that can tilt. On 60 random magnets with small cells, in the DFT code but with older PAW data and coarser k-meshes, the spin–orbit part in its multicollinear form, which we trust less, differed from the projected form's by a median of 21%, and had the other sign for 6."}, "notes": ["Spin–orbit coupling is added to the collinear state by second variation. In r²SCAN the spin moments within atomic spheres are Mn ±4.09 μB. This calculation leaves out the U, so its moments and gap differ from the ground state's. Without spin–orbit coupling, and on a rough k-mesh, the gap is about 2.0 eV.", "The anisotropy is for 0 K, and includes the dipolar energy.", "The remaining notes are on the crystal's structure and ground state.", "In our tests on oxides of divalent Mn or Ni, the gap in r²SCAN with a U was mostly too narrow, by up to 1.8 eV.", "r²SCAN+U can choose the wrong magnetic order, or give one to a crystal that really has none."], "caution": "Some of these results are doubtful; see the notes after them.", "structure": {"origin_choice": 2, "cell": {"a": 12.613, "c": 8.651}, "sites": [["Ba", "8a", 0, 0.25, 0.375], ["Mn", "16f", 0.1688, 0.4188, 0.125], ["V", "16e", 0.0788, 0, 0.25], ["O", "32g", 0.0015, 0.0879, 0.657], ["O", "32g", 0.1554, 0.0722, 0.3796]], "relaxed_in": "r²SCAN+U (U = 1.7 eV on Mn and 1 eV on V)", "starting_structure": "a measured one from the Crystallography Open Database"}, "values": {"anisotropy_constant_MJ_per_m3": -0.057, "anisotropy_energy_meV_per_magnetic_atom": -0.03, "easy_plane_at_right_angles_to": "c", "direction_is_clear_of_the_known_error": false}, "ground_state": {"method": "r²SCAN+U", "program": "dft", "energy_above_hull_meV_per_atom": 0, "magnetic_order": "antiferromagnetic"}, "notes_on_the_results": {"notes": ["In the calculated order, spins are opposed in all of the Mn–Mn pairs at 2.98 Å. The real crystal's pattern can be another.", "The spins come out lying in the plane at right angles to c. Along c they cost 0.0304 meV per magnetic atom more, so K = −0.057 MJ/m³. K is less than semilocal functionals usually miss by in an insulator, so which direction is easier isn't settled.", "In meV per magnetic atom, the energy along a less that along c is made of −0.0079 from spin–orbit coupling in second variation and −0.0226 from the dipolar fields between the atoms (without a sample's shape). Half the change in each element's spin–orbit energy is Ba −0.0016, Mn −0.0051, V −0.0014, O +0.0003. That splits what two elements cause together equally between them, and would add up to the first part if second order were exact.", "Orbital moments projected on orthogonalised (Löwdin) atomic orbitals are all under 0.002 μB.", "The dipolar part is summed over the spin density of the run without spin–orbit coupling. It leaves out each atom's field on itself, taking an atom to be all the points that lie nearest to it. With touching spheres as the atoms, it would be −0.0254 meV per magnetic atom, in place of −0.0226.", "In its projected form, r²SCAN sees the spin density only along the direction that is being tested, so a tilt of the spins away from that direction has no exchange field. Symmetry lets the spins cant when they lie along some of these directions. The projected form leaves out the energy of that canting, which can exceed the whole anisotropy, and reverse its sign. Second variation in the multicollinear form, which includes canting but can also give an ion a false anisotropy, above all one of spin ½, would make the whole energy along a less that along c −0.0225 meV per magnetic atom, in place of −0.0304.", "The finest k-mesh has 216 points, with a smearing of 0.05 eV. The directions are compared by their free energies at that smearing. The PAW data and the cutoff, of 594 eV, are the defaults of the DFT code."]}, "run_times": {"this_property": ["r²SCAN single point (52 atoms, 3×3×3 k-mesh, spin-polarised): 27 s on 16 vCPUs (Intel Xeon).", "NumPy and SciPy, dipolar sum over the spin density: 36 s on 16 vCPUs (Intel Xeon).", "r²SCAN single point with force-theorem magnetic anisotropy, continued from the converged state, 2 runs (52 atoms, 3×3×3 k-mesh, 6×6×6 k-mesh for the non-self-consistent bands, spin-polarised): 4.2 to 5.7 min each on 16 vCPUs (Intel Xeon).", "Together these used 2.9 vCPU-hours."]}}